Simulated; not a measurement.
{"formula": "LaZn2PN4", "space_group": "I-42m", "property": "elastic stiffness", "method": {"name": "r²SCAN, from the stresses under strains of about 1% with the atoms relaxed, at 0 K", "program": "dft", "known_error": "In our tests of r²SCAN on semiconductors and insulators without moments, the bulk modulus was typically 6% from the measured one (167 crystals), and the shear modulus 4%, mostly too high (57)."}, "notes": ["The constants are the independent ones, in Voigt's notation, with x along a and y in the plane of a and b.", "The first three moduli are a polycrystal's, as Hill's means of Reuss's and Voigt's bounds, and they give the sound speeds and the Debye temperature. The hydrostatic bulk modulus is a single crystal's, in the limit of zero pressure. The minimum conductivity is Cahill's estimate of what vibrations alone would carry in the same solid fully disordered, at high temperature, and isn't the crystal's.", "An elastically stable crystal can still have unstable vibrations.", "The remaining notes are on the crystal's structure and ground state.", "The gap in r²SCAN is typically 20 to 30% too narrow, by our tests."], "structure": {"cell": {"a": 5.23, "c": 6.98}, "sites": [["La", "2a", 0, 0, 0], ["Zn", "4d", 0, 0.5, 0.25], ["P", "2b", 0, 0, 0.5], ["N", "8i", 0.1849, 0.1849, 0.3655]], "relaxed_in": "r²SCAN", "starting_structure": "a calculated one from the Alexandria database"}, "values": {"bulk_modulus_GPa": 165, "shear_modulus_GPa": 79.6, "young_modulus_GPa": 206, "poisson_ratio": 0.29, "elastically_stable": true, "elastic_constants_GPa": {"C11": 315, "C12": 122, "C13": 134, "C33": 164, "C44": 104, "C66": 94.1}, "density_g_per_cm3": 6.2, "hydrostatic_bulk_modulus_GPa": 156, "bulk_modulus_bounds_GPa": [156, 175], "shear_modulus_bounds_GPa": [71.8, 87.5], "universal_anisotropy_index": 1.2, "bulk_over_shear_modulus": 2.08, "young_moduli_along_x_y_z_GPa": [205, 205, 81.4], "linear_compressibilities_along_x_y_z_per_TPa": [0.83, 0.83, 4.75], "longitudinal_sound_speed_km_per_s": 6.62, "transverse_sound_speed_km_per_s": 3.58, "mean_sound_speed_km_per_s": 4.0, "debye_temperature_K": 521, "minimum_lattice_thermal_conductivity_W_per_m_K": 1.5}, "ground_state": {"method": "r²SCAN", "program": "dft", "energy_above_hull_meV_per_atom": 0, "magnetic_order": "none"}, "run_times": {"this_property": ["r²SCAN relaxation in a fixed cell for the elastic constants (8 atoms, 192 k-points, 5 steps): 11 s on 16 vCPUs (AMD EPYC).", "r²SCAN relaxation in a fixed cell for the elastic constants, 3 runs (8 atoms, 192 k-points, 5 steps): 17 to 24 s each on 4 vCPUs (AMD EPYC), summing to 58 s.", "Together these used 6.8 vCPU-minutes."]}}